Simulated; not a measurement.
{"film": "amorphous InGaZnO₄ of low density (4.75 g/cm³)", "defect": "one added H", "method": "Plane-wave PAW DFT in VASP 6.6.1, with the potentials In_d, Ga_d_GW, Zn, O and H, at 450 eV, in a periodic amorphous cell of about 72 metal atoms, made self-consistent at the one k-point (¼, ¼, ¼). Each run begins with a rough one in PBEsol, which in a charged cell gives a BRMIX warning, as it starts from neutral atoms. Every run is a single point at a structure that r²SCAN relaxed in our DFT code, in a cell that a learned potential had quenched. A defect's structure is a minimum from a search about one site. It needn't be the lowest there, nor its charge the stable one. The cell has one defect for about 100 O, and a uniform background cancels any charge. Its O are matched to the perfect film's by the least movement, which also names any vacant site, and a distance from the defect is from the nearest of that site and its H. r²SCAN and LAK are meta-GGAs, and HSE06 is a screened hybrid. A shift is a core electron's binding energy, as XPS sees it, less its element's mean in the perfect cell. An initial-state shift has no hole, and is that of the depth of r²SCAN's 1s level, for the metals too. A shift with the hole comes from the cost in total energy of taking an electron from one atom's O 1s, In 3d, Ga 2p or Zn 2p shell and out of the cell, while the valence electrons relax, without spin, and the atoms and the other core electrons are held. That cost less the 1s level's depth is set against its mean over eight O, or two atoms of that metal, drawn at random from the perfect cell, and the difference is added to the initial-state shift. A defect's cell is aligned with the perfect one on the levels of the half of the atoms that lie furthest from the defect. The atoms described are any hydroxyl's O, the nearest metal to any H on metal and, where electrons are trapped, the nearby metal or pair of metals whose spheres gain most s electrons in r²SCAN. Beside an H, those must also match the metals that hold the electrons in our DFT code. If that leaves no O or no metal, the most changed one is added, which is that within 4 Å whose 1s level the defect moves most, up or down. In, Ga and Zn count as bonded to O within 2.65, 2.35 and 2.5 Å, and to H within 2.45, 2.2 and 2.25, and H to O within 1.3.", "film's_making": "The film is modelled by 8 cubic, periodic and stoichiometric cells of 168 atoms, with no surface and no hydrogen of their own. A learned potential cooled each from a melt, at 10 K/ps from 1,900 to 700 K, in a swollen box that it then released, which left it less dense, with wider voids. r²SCAN relaxed the cells to zero pressure, though a cube keeps a shear stress of about 1 GPa, and aged them: it put a vacancy (neutral, and +2) or a proton at each O, or a hydride beside each metal atom, relaxed, undid that and relaxed again, and kept any form that was over 0.04 eV lower with no O–O or metal–metal bond. A wider search can still find lower ones. A sputtered or ALD film isn't made so, and its structure may differ.", "known_errors": "An initial-state shift can have the wrong sign beside a defect: in our first 450 or so defects, r²SCAN's hole added 0.4 to 1.0 eV at a hydroxyl, and took 0.3 to 1.0 eV from a metal with trapped electrons, 0.2 ± 0.1 from a hydride's metal and 0.1 ± 0.2 from an O beside a vacancy. Beside a charged defect that was alone, with no free carriers, the shifts would be roughly 0.2 eV higher for each positive charge and lower for each negative one, which can be 100% of them, and that isn't added. The few drawn atoms leave the zero of the shifts with a hole unsure by about 0.04 eV, or 8% of a shift of 0.5 eV. In five defects' cells, a cutoff of 600 eV or four k-points moved r²SCAN's shifts by at most 0.01 eV, or 2% of their mean size. Between gases, such shifts were within about 5% of those of PySCF with all electrons, though each metal had only two or three gases. No larger cell was tried, and no second code has repeated a film.", "lab_check": "Against hydroxyls' measured O 1s shifts in eight crystalline hydroxides and oxyhydroxides, r²SCAN's were 14% (0.16 eV) off on average, mostly too small, which passes our bar of 25%. LAK's and HSE06's were 12% off. In amorphous InGaZnO₄, ZnGa₂O₄ and ZnAl₂O₄, seven separations of O 1s from a metal's line, less the same in that metal's own oxide, were 92% (0.23 eV) off in r²SCAN, which misses that bar, though the sources themselves scatter by 0.1 to 0.3 eV. The shifts of metal–metal bonds in GaSe and InSe had the right sign and were 33% too small, but are too few for a test. No shift at a vacancy or a hydride was checked.", "series": "XPS shifts: added H atoms in amorphous InGaZnO₄ of low density (4.75 g/cm³)", "cell": {"name": "cell 8, site 141", "atoms_with_no_defect": "In24 Ga24 Zn24 O96", "side_Å": 13.98, "film's_density_g/cm³": 4.75}, "charge": "+1", "hydrogen_is": "a hydroxyl", "atoms_within_4_Å_of_the_defect_or_described_below,_by_their_numbers_in_this_cell,_xyz_in_Å": "H 168: 0.00 0.00 0.00; O 79: 0.65 -0.29 0.66; O 141: 0.09 2.25 -0.63; In 3: 2.09 1.43 -0.03; In 20: 1.08 -2.36 0.09; In 2: 0.03 0.82 2.52; O 111: -1.66 1.44 1.54; O 92: -0.28 -2.30 -1.46; Zn 63: -2.68 -0.11 1.07; O 127: 2.44 0.11 -1.62; O 105: -0.08 0.19 -3.20; Ga 35: -1.16 2.95 0.52; O 115: -2.28 -2.07 1.09; O 107: 1.59 2.14 1.91; Zn 51: -2.14 -2.46 -0.84; In 0: -0.53 2.26 -2.66; O 91: -0.34 -1.06 3.39; Ga 36: 0.03 -1.64 -3.18; O 153: -3.38 -0.77 -0.96; Ga 40: 1.77 0.59 -3.29; O 104: 3.11 -2.18 0.33; O 77: 0.21 -3.60 1.44", "atoms": [{"line": "O 1s of atom 79", "is": "a hydroxyl's O", "neighbours_(and_how_many_O_each_metal_has)": "In at 2.20 Å (4 O), In at 2.25 Å (5 O), In at 2.34 Å (6 O); H at 0.972 Å", "from_the_defect_Å": 0.97, "in_the_perfect_film": "In at 2.05 Å (4 O), In at 2.08 Å (5 O), In at 2.12 Å (6 O)", "moved_from_there_Å": 0.46, "initial-state_shift_in_r²SCAN_eV": 1.51, "of_which_the_change_from_the_perfect_film_eV": 1.81, "shift_with_the_hole_eV": {"r²SCAN": 2.17, "LAK": 2.38, "HSE06": 2.26}}, {"line": "In 3d of atom 2", "is": "the most changed metal within 4 Å", "neighbours": "O at 2.05, 2.10, 2.13, 2.13 and 2.25 Å; nearest metal Ga at 2.86 Å", "from_the_defect_Å": 2.65, "in_the_perfect_film": "O at 2.07, 2.08, 2.14, 2.15 and 2.17 Å; nearest metal Ga at 2.84 Å", "moved_from_there_Å": 0.09, "initial-state_shift_in_r²SCAN_eV": 0.68, "of_which_the_change_from_the_perfect_film_eV": 0.64, "shift_with_the_hole_eV": {"r²SCAN": 0.71, "LAK": 0.75, "HSE06": 0.76}}], "other_atoms_within_4_Å": {"columns": "the atom (and its neighbours), its distance from the defect in Å, its initial-state shift in r²SCAN, and the change in that from the perfect film, in eV", "rows": ["O 141 (In2Ga) 2.34 0.14 0.20", "In 3 (6 O) 2.53 0.29 0.46", "In 20 (4 O) 2.60 0.74 0.52", "O 111 (InGaZn) 2.69 0.77 0.26", "O 92 (InGaZn) 2.74 0.58 0.14", "Zn 63 (4 O) 2.89 0.46 0.11", "O 127 (In2Ga) 2.93 -0.02 0.16", "O 105 (InGa2) 3.21 0.11 0.04", "Ga 35 (4 O) 3.21 0.15 0.15", "O 115 (InZn3) 3.27 0.25 0.08", "O 107 (In3Zn) 3.28 0.51 0.46", "Zn 51 (4 O) 3.37 0.13 0.06", "In 0 (5 O) 3.53 0.07 0.04", "O 91 (In2Ga) 3.57 0.45 0.28", "Ga 36 (4 O) 3.58 0.06 0.07", "O 153 (InGaZn2) 3.60 0.59 0.06", "Ga 40 (4 O) 3.78 -0.17 0.05", "O 104 (In2Zn, was In3Zn) 3.81 0.44 0.14", "O 77 (In2Zn) 3.89 0.04 0.22"]}, "initial-state_shifts_in_r²SCAN_of_the_cell's_95_O_other_than_a_hydroxyl's": {"mean_change_from_the_perfect_film_of_the_11_within_4_Å_eV": 0.18, "greatest_eV": {"here": 0.8, "at_the_same_sites_in_the_perfect_film": 0.72}, "number_over_+0.8_eV": {"here": 0, "at_the_same_sites_in_the_perfect_film": 0}}, "rough_addition_to_the_shifts_beside_the_defect_if_it_were_alone,_with_no_background_or_free_carriers,_as_a_point_charge_in_the_film's_calculated_static_permittivity_eV": 0.3, "mean_seconds_for_one_hole_on_16_vCPUs,_with_the_last_two_starting_from_r²SCAN's_orbitals": {"the start in PBEsol": 275, "r²SCAN": 482, "LAK": 554, "HSE06": 2364}, "run_times": ["r²SCAN ground state, with core levels and field gradients, in VASP, 2 runs (168 to 169 atoms): 868 to 1,124 s each on 16 vCPUs (AMD EPYC).", "single points with a core hole in r²SCAN, then LAK, then HSE06, in VASP, 2 runs (169 atoms): 2,752 to 4,599 s each on 16 vCPUs (AMD EPYC).", "LAK ground state, with core levels and field gradients, in VASP (169 atoms): 1,345 s on 16 vCPUs (Intel Xeon).", "HSE06 ground state, with core levels and field gradients, in VASP (169 atoms): 3,205 s on 16 vCPUs (Intel Xeon)."]}